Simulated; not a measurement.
{"formula": "BiNiO3", "space_group": "P2_1/m", "property": "magnetic ground state among collinear orders", "method": {"name": "r²SCAN+U (U = 2.4 eV on Ni)", "program": "dft", "known_error": "On oxides and halides with a U in our tests, it told rightly whether a magnet has a net moment or is an antiferromagnet in 158 of 184, missed measured ordered moments by 0.3 μB on average, and gave an order to 10 of 11 that really have none. Its competing phases and elements may have used one too. Put on one zero, their energies agreed within 0.13 meV per atom in nine of ten, but about one magnetic run in fifty ended in another state."}, "notes": ["The moments are spins alone, and a site's is that within a sphere whose radius is about 0.4 of its atom's shortest bond.", "A label such as Ni1 counts that element's sites, in the structure's order.", "The values with spin–orbit coupling rest on a further run, with no atom moved and the spins started along c. All the others leave it out.", "In our tests on oxides of divalent Mn or Ni, the gap in r²SCAN with a U was mostly too narrow, by up to 1.8 eV."], "caution": "Some of these results are doubtful; see the notes after them.", "structure": {"cell": {"a": 5.318, "b": 7.748, "c": 5.621, "beta": 90.49}, "sites": [["Bi", "2e", 0.0173, 0.25, 0.449], ["Bi", "2e", 0.4704, 0.25, 0.9333], ["Ni", "2a", 0, 0, 0], ["Ni", "2d", 0.5, 0, 0.5], ["O", "2e", 0.6121, 0.25, 0.5728], ["O", "2e", 0.8515, 0.25, 0.0304], ["O", "4f", 0.199, 0.0685, 0.7061], ["O", "4f", 0.3207, 0.0668, 0.1816]], "relaxed_in": "r²SCAN+U (U = 2.4 eV on Ni)", "starting_structure": "a calculated one from the Materials Project"}, "values": {"magnetic_order": "antiferromagnetic", "kind_of_order_is_decided_in_this_method": true, "net_moment_μB_per_formula_unit": 0.0, "site_moments_μB": {"Ni1": [1.65, -1.65], "Ni2": [1.65, -1.65]}, "with_spin_orbit": {"sizes_of_spin_moments_μB": {"Ni": 1.65}}, "without_it_on_the_same_k_points": {"sizes_of_spin_moments_μB": {"Ni": 1.65}}, "list_of_orders": [{"order": "the ground state's order (spins opposed in all of the Ni1–Ni2 pairs at 3.86 Å, all at 3.88 Å, all of the Ni1–Ni1 pairs at 3.89 Å and none at 5.32 Å)", "energy_meV_per_magnetic_atom": -70}, {"order": "spins opposed in all of the Ni1–Ni2 pairs at 3.86 Å, all at 3.88 Å, half of the Ni1–Ni1 pairs at 3.89 Å and none at 5.32 Å", "energy_meV_per_magnetic_atom": -60}, {"order": "spins opposed in all of the Ni1–Ni2 pairs at 3.86 Å, all at 3.88 Å, none of the Ni1–Ni1 pairs at 3.89 Å and none at 5.32 Å", "energy_meV_per_magnetic_atom": -49}, {"order": "parallel spins", "energy_meV_per_magnetic_atom": 0}]}, "ground_state": {"method": "r²SCAN+U", "program": "dft", "energy_above_hull_meV_per_atom": 33}, "notes_on_the_results": {"notes": ["By their coarse meshes of k-points, the list's energies can be several meV off.", "Spins are opposed in all of the Ni1–Ni2 pairs at 3.85 Å and in all of the Ni1–Ni1 pairs at 3.87 Å. The spins form alternating (011) layers, 2.3 Å apart. The pairs that O bridges at over 140° are Ni–O–Ni at 3.89 Å (143°), all opposed.", "This is the lowest state found from 27 collinear starts. The list's distances and energies, per Ni, are from rougher runs with fewer k-points, on the structure relaxed from parallel spins. With the two compared states relaxed and with the full k-points, this state lies 73 meV per Ni below parallel spins. The list leaves out further states, from −49 up."]}}